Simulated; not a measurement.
{"formula": "Y5Ni3", "space_group": "P6_3/mcm", "property": "optical response and colour of a metal", "method": {"name": "r²SCAN", "program": "dft", "known_error": "In our tests on 21 metals, its reflectance near 633 nm missed the measured one by 4 percentage points in the median, but by 19 to 28 in copper, TiN and AuAl₂, and in an earlier test by 38 in VN."}, "notes": ["The spectrum is that of independent particles, without local fields or spin–orbit coupling. The free electrons' damping isn't calculated, but taken as 0.1 eV. The transitions between bands are smeared by 0.1 eV, and their lifetimes, which would smooth peaks and dips, are left out.", "A reflectance is a flat surface's at normal incidence, and the colour is that of its mirror reflection in daylight. They and ε are means over polarisations. The film is free-standing and has that mean ε, and the sunlight is AM1.5G. The sphere is far smaller than the wavelength, and a value for a range is a mean over photon energy. The dip is the lowest clear local minimum from 390 to 750 nm, and its place is only rough.", "The lowest plasmon is taken as the first energy at which ε₁ rises through zero with an ε₂ under 2, or under 5 if that zero is sharp. The strongest peak of energy loss can lie far higher. Over 8 eV ε₁ often grazes zero, so the plasmon can be many eV wide, and another zero could have counted. Its energy hasn't been tested against measurement."], "structure": {"cell": {"a": 8.194, "c": 6.214}, "sites": [["Y", "4d", "1/3", "2/3", 0], ["Y", "6g", 0.2486, 0, 0.25], ["Ni", "6g", 0.6016, 0, 0.25]], "relaxed_in": "r²SCAN", "starting_structure": "a guess, made by putting other elements into another crystal's structure, and relaxing or resizing it with learned potentials"}, "values": {"unscreened_plasma_energy_of_free_electrons_eV": 2.5, "least_unscreened_plasma_energy_over_polarisations_eV": 2.1, "polarisation_of_plasmon_and_onset": "along c", "lowest_plasmon_eV": 11.91, "interband_onset_eV": null, "reflectance_percent": {"450 nm": 57, "550 nm": 53, "633 nm": 55, "650 nm": 54}, "permittivity_at_633_nm": {"ε1": -1.5, "ε2": 19}, "dip_in_reflectance": {"wavelength_nm": 540, "reflectance_percent": 52}, "interband_ε2": {"0.5 eV": 83, "0.75 eV": 69, "1 eV": 44, "1.25 eV": 29, "1.5 eV": 21, "2 eV": 19, "3 eV": 12, "5 eV": 4.6}, "plasmonic_quality_−ε1/ε2_at_633_nm": 0.08, "colour_CIELAB": {"L*": 78, "a*": 2, "b*": -3, "C*": 4}, "sunlight_absorbed_by_an_opaque_piece_percent": 39, "daylight_through_a_10_nm_film_percent": 25, "width_of_hyperbolic_range_eV": 0.0, "absorption_of_a_small_sphere_in_water_um2_per_um3": {"400 to 700 nm": 16, "700 to 1350 nm": 5.7}, "mean_interband_ε2_from_800_to_2500_nm": 46}, "ground_state": {"method": "r²SCAN", "program": "dft", "energy_above_hull_meV_per_atom": 87, "magnetic_order": "none"}, "notes_on_the_results": {"notes": ["The free electrons' plasma energy is 2.50 eV (2.1 across c and 3.1 along c). The plasmon is given for light polarised along c, where the crystal conducts best. That polarisation's ε₁ first rises through zero at 1.11 eV, but with an ε₂ of 27 that is too damped to count as a plasmon. The lowest zero that is sharp, or has little loss, is the plasmon at 11.91 eV.", "For light polarised along c, the ε₂ of the transitions between bands is already over 1 at 0.3 eV, the lowest energy that is looked at, so no onset is given. A clear window, in which it stays under 1 just above the plasmon, is looked for only where the plasmon lies under 5 eV.", "The absorption of a small sphere of it in water has no strong, clear peak between 0.5 and 5 eV, but rises to 113 μm² per μm³ by 5 eV. The sphere's plasmon needs ε₁ near −3.5 and a small ε₂.", "From 0.3 eV, the lowest energy that is looked at, to 0.76 eV, ε₁ is negative for one polarisation and positive for another, and that is the widest of several such stretches. But to count as hyperbolic it has to be larger in size than ε₂ in both, and no such range is 0.05 eV wide. Within that stretch it comes nearest at 0.36 eV, where ε is 38 + 101i across c and −60 + 76i along c."]}, "run_times": {"this_property": ["r²SCAN single point with independent-particle optics (16 atoms, 189 k-points, 293 bands, k·p interpolation between the k-points): 2.8 min on 4 vCPUs (AMD EPYC)."]}}